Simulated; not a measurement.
{"formula": "Er2FeC4", "space_group": "Ibam", "property": "electric field gradients and quadrupole couplings", "method": {"name": "r²SCAN", "program": "our DFT code", "known_error": "In our tests on 74 crystals, none a known magnet or with a U, 83 quadrupole couplings lay typically 10% from the measured ones, but small ones can be far off, and in four salts with nearly degenerate d orbitals Fe's Mössbauer splittings were mostly 1.6 to 3 times too large."}, "notes": ["The gradients are for atoms at rest. Vzz is the tensor's principal value of largest size. A site's number counts its element's sites in the structure's order.", "The gradients are those of the magnetic state, whose order, uneven filling of the orbitals or slight distortion can give a site a gradient or an asymmetry that the structure's symmetry forbids. Where it makes a site's atoms differ, the largest is given.", "In our tests on five metals of lanthanides with 4f in the core, each relaxed in both codes, our DFT code's and VASP's gradients at atoms other than the lanthanide and Pt differed by up to a quarter, and small ones and their asymmetries by more.", "The remaining notes are on the crystal's structure and ground state.", "Er is calculated as trivalent, with its 4f electrons held in the core, so their moment and levels are left out. Its PAW file is pslibrary's, regenerated with an added f projector that was set by agreement with VASP."], "caution": "Some of these results are doubtful; see the notes after them.", "structure": {"cell": {"a": 7.424, "b": 9.462, "c": 4.958}, "sites": [["Er", "8j", 0.1562, 0.3556, 0], ["Fe", "4a", 0, 0, 0.25], ["C", "8j", 0.161, 0.6294, 0], ["C", "8j", 0.1665, 0.078, 0]], "relaxed_in": "r²SCAN", "starting_structure": "a calculated one from the Materials Project"}, "values": {"sites": {"Er": {"Vzz_1e21_V_per_m2": null}, "Fe": {"Vzz_1e21_V_per_m2": -7.77, "asymmetry": 0.38}, "C1": {"Vzz_1e21_V_per_m2": -1.9, "asymmetry": 0.54, "Vzz_axis": "towards a neighbouring C"}, "C2": {"Vzz_1e21_V_per_m2": -3.41, "asymmetry": 0.42, "Vzz_axis": "towards a neighbouring C"}}}, "ground_state": {"method": "r²SCAN", "program": "our DFT code", "energy_above_hull_meV_per_atom": 0, "magnetic_order_without_4f_moments": "antiferromagnetic"}, "notes_on_the_results": {"notes": ["In 10²¹ V/m², Vzz comes out as +9.11 (asymmetry 0.01) at Er. That isn't given as a value, since the 4f electrons are frozen as a round shell, which leaves out their own gradient.", "By Löwdin's projections, C1's p orbital along the axis of Vzz holds 1.14 electrons, and the two across it 1.11 each on average; C2's p orbital along the axis of Vzz holds 1.17 electrons, and the two across it 1.05 each on average. These counts move charge from anions to cations, so they compare only between sites with like neighbours, and to about 0.03 electron. In our tests an imbalance of under 0.2 electron followed the gradient poorly.", "At Fe, a coarser mesh of k-points may change the gradient by up to a quarter, or by 0.04 × 10²¹ V/m² where it is small.", "The remaining notes are on the crystal's structure and ground state.", "DFT often gives a metal weak moments, outside its 4f shells, that the real one lacks, so this one's may not be real."]}, "run_times": {"this_property": ["Our DFT code, r²SCAN single point with electric field gradients, 2 runs (28 atoms, spin-polarised): 36 s (180 k-points) and 57 s (405 k-points) on 16 vCPUs (AMD EPYC).", "Our DFT code, r²SCAN single point (28 atoms, 288 k-points, spin-polarised): 75 s on 16 vCPUs (AMD EPYC).", "Together these used 45 vCPU-minutes."]}}